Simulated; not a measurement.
{"formula": "Cu2As2O7", "space_group": "C2/m", "property": "orbital make-up of the electronic states", "method": {"name": "r²SCAN+U (U = 3 eV on Cu), with Löwdin's projections of the states", "program": "our DFT code", "known_error": "In our tests on eleven compounds of Cr to Ni, VASP's U, which acts on other orbitals than our DFT code's, gave the d states 1 to 9 points more of the valence edge, in one made the lowest empty state another band's, and moved the d states' centre up by up to 0.4 eV and the anion's p down by up to 0.6 in the five where those were compared, while another choice of orbitals often changes a share by 10 to 60% of itself."}, "notes": ["Our DFT code projects the states on free atoms' orbitals, made orthogonal by Löwdin's method, and our own script averages over energy, so counts and shares are approximate.", "A shell's centre is the mean energy of the middle 80% of its filled states, over all its element's atoms, and its marks are the means around their 10% and 90% points. Its count includes its share of the bonds, so a formally empty shell has one too.", "What a shell has below the lowest energy that is counted, as in the 2s bands of N, O and F, is left out, so its count can be short.", "Energies are from the valence-band top, and states are counted down to −12 eV, or −17 for As 4s. A shell may have gaps between its marks, so its centre is a mean and needn't be a level. Weight in a distant band can pull a mark far out, and the centre too.", "The U lowers the filled states of the shell that it acts on and raises the empty ones, so these figures depend on its size.", "The shares of the highest filled and the lowest empty state are means over any states that are degenerate with them. Those within 0.3 eV can differ, since a flatter band nearby can outweigh that state.", "The rest of the states lies in shells that aren't named, such as most elements' outer s, or in no orbital, as between the atoms. Most metals' empty p shells aren't projected on, so their neighbours' counts and shares take in part of that weight.", "The remaining notes are on the crystal's structure and ground state.", "A real form can lie above another if it is made at high pressure or temperature. DFT can also misrank two forms, as r²SCAN puts rutile above anatase, and hcp Co above bcc.", "In our tests on ten oxides and oxychlorides of divalent Cu, the gap in r²SCAN with a U missed measured ones by 0.4 eV on average, and was from 1.0 too narrow to 0.4 too wide.", "r²SCAN+U can choose the wrong magnetic order, or give one to a crystal that really has none."], "caution": "The crystal's structure or ground state is in some doubt; see the notes after the results.", "values": {"filled_shells": {"Cu 3d": {"electrons_per_atom": 9.2, "centre_eV": -2.9, "lower_mark_eV": -5.2, "upper_mark_eV": -1.0}, "As 4s": {"electrons_per_atom": 0.5, "centre_eV": -9.04, "lower_mark_eV": -10.6, "upper_mark_eV": -4.6}, "As 4p": {"electrons_per_atom": 1.2, "centre_eV": -5.09, "lower_mark_eV": -8.0, "upper_mark_eV": -2.0}, "O 2p": {"electrons_per_atom": 5.0, "centre_eV": -2.72, "lower_mark_eV": -6.6, "upper_mark_eV": -0.5}}, "shares_within_0.3_eV_of_the_valence_band_top_percent": {"O 2p": 80, "Cu 3d": 17, "As 4p": 1, "the rest": 2}, "shares_within_0.3_eV_of_the_conduction_band_bottom_percent": {"Cu 3d": 70, "O 2p": 23, "As 4p": 1, "As 4s": 1, "the rest": 5}, "shares_of_the_highest_filled_state_percent": {"O 2p": 78, "Cu 3d": 20, "the rest": 2}, "shares_of_the_lowest_empty_state_percent": {"Cu 3d": 72, "O 2p": 20, "As 4p": 2, "As 4s": 1, "the rest": 5}}, "structure": {"cell": {"a": 7.153, "b": 8.254, "c": 4.886, "beta": 110.78}, "sites": [["Cu", "4g", 0, 0.314, 0], ["As", "4i", 0.2085, 0, 0.4041], ["O", "2c", 0, 0, 0.5], ["O", "4i", 0.4002, 0, 0.7302], ["O", "8j", 0.2101, 0.1675, 0.2156]], "relaxed_in": "r²SCAN+U (U = 3 eV on Cu)", "starting_structure": "a calculated one from the Materials Project"}, "ground_state": {"method": "r²SCAN+U", "program": "our DFT code", "energy_above_hull_meV_per_atom": 15, "magnetic_order": "antiferromagnetic"}, "notes_on_the_results": {"notes": ["The remaining notes are on the crystal's structure and ground state.", "Another structure of this formula, a measured one (COD 4505377) in space group C2/c, lies 11 meV per atom below the crystal.", "The electrons with a U may settle in several states, and this is the lowest that a search found in this cell."]}, "run_times": {"this_property": ["Our DFT code, r²SCAN+U single point with density of states (22 atoms, 72 k-points, 756-point k-mesh for the density of states, spin-polarised): 57 s on 16 vCPUs (AMD EPYC)."]}}